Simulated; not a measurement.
{"formula": "Hf4FeCo", "space_group": "I422", "property": "a calculation that gave no result", "of": {"calculation": "a slab", "settings": {"faces": 3, "most_electrons": 2100, "hybrid_electrons": 1200, "states": true, "thickness": 12, "hybrid": false}, "face": "(1 1 0)", "cut": "2 of 3"}, "method": {"name": "a slab, for the crystal as relaxed in r²SCAN", "program": "dft"}, "notes": ["The remaining notes are on the crystal's structure and ground state.", "r²SCAN puts the magnetic metals Cr, Fe and Co too low in energy beside many of their compounds, so one that has been made can seem unstable, most of all where that element is among its competing phases.", "r²SCAN can give a metal moments that are too large, or that the real one lacks, and can choose the wrong order."], "caution": "The crystal's structure or ground state is in some doubt; see the notes after the results.", "structure": {"cell": {"a": 6.206, "c": 5.601}, "sites": [["Hf", "8j", 0.3228, 0.8228, 0.25], ["Fe", "2a", 0, 0, 0], ["Co", "2b", 0, 0, 0.5]], "relaxed_in": "r²SCAN", "starting_structure": "a calculated one from the Alexandria database"}, "ground_state": {"method": "r²SCAN", "program": "dft", "energy_above_hull_meV_per_atom": 88, "magnetic_order": "antiferromagnetic"}, "notes_on_the_results": {"notes": ["The slab of (1 1 0) gave no values. A run needed more time or memory than it was given.", "The remaining notes are on the crystal's structure and ground state.", "In its magnetic order, a distortion strains the crystal by up to 0.3%, which is averaged out in the structure that is given."]}, "run_times": {"this_calculation": ["The learned potential PET-OMat, first guess at the structure, which DFT may not use (12 atoms): 13 s on 4 vCPUs (AMD EPYC).", "The learned potential PET-OMat, screening and relaxations of candidate slabs, 3 runs (at most 96 atoms): from 40 s (1 face) to 3.6 min (13 faces) on 16 vCPUs (AMD EPYC), summing to 5.5 min.", "r²SCAN relaxation in a fixed cell, 3 runs (spin-polarised, cell with vacuum): from 15 min (36 atoms, 28 k-points, 6 steps) to 35 min (48 atoms, 35 k-points, 10 steps) on 16 vCPUs, summing to 71 min.", "r²SCAN single point, 6 runs (spin-polarised): from 5.5 min (12 atoms, 1,056 k-points) to 27 min (48 atoms, 70 k-points, cell with vacuum) on 16 vCPUs (Intel Xeon), summing to 83 min.", "r²SCAN relaxation in a fixed cell, with its SCF unconverged (24 atoms, 49 k-points, spin-polarised, cell with vacuum): 49 min on 16 vCPUs (Intel Xeon).", "r²SCAN relaxation in a fixed cell, unfinished (24 atoms, 49 k-points, spin-polarised, cell with vacuum): 5.0 h on 32 vCPUs (Intel Xeon).", "r²SCAN relaxation in a fixed cell, unfinished (48 atoms, 28 k-points, spin-polarised, cell with vacuum): 6.0 h on 16 vCPUs (Intel Xeon).", "Together these used 312 vCPU-hours."]}}